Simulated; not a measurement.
{"formula": "Sr2AgAu3", "space_group": "Cm", "property": "Mössbauer parameters", "of": {"nucleus": "197Au"}, "method": {"name": "r²SCAN", "program": "dft", "known_error": "Those of linear gold(I) were 11 to 38% too small, and those of square-planar gold(III) up to 1.9 mm/s off, most of all where the measured one is near zero."}, "notes": ["Spin–orbit coupling is left out, which can move the gradients at and beside Au. In our tests it moved some heavy elements' by next to nothing, and Bi's in Bi₂Se₃ by over half.", "The line was fitted to shifts from −1.47 to +2.45 mm/s, so one outside that range may be further off."], "caution": "The crystal's structure or ground state is in some doubt; see the notes after the results.", "structure": {"cell": {"a": 11.151, "b": 4.762, "c": 7.575, "beta": 132.24}, "sites": [["Sr", "2a", 0, 0, 0], ["Sr", "2a", 0.0789, 0, 0.5811], ["Ag", "2a", 0.374, 0, 0.1838], ["Au", "2a", 0.3752, 0, 0.5826], ["Au", "2a", 0.6966, 0, 0.4047], ["Au", "2a", 0.7052, 0, 0.9969]], "relaxed_in": "r²SCAN", "starting_structure": "a guess, made by putting other elements into another crystal's structure, and relaxing or resizing it with learned potentials"}, "values": {"sites": {"Au1": {"isomer_shift_mm_per_s": null, "quadrupole_splitting_mm_per_s": 1.87, "Vzz_1e21_V_per_m2": 17.5, "asymmetry": 0.2, "Vzz_axis": "at 81° to its shortest bond (to Au)"}, "Au2": {"isomer_shift_mm_per_s": null, "quadrupole_splitting_mm_per_s": 1.94, "Vzz_1e21_V_per_m2": 18.3, "asymmetry": 0.16, "Vzz_axis": "at 89° to its shortest bond (to Ag)"}, "Au3": {"isomer_shift_mm_per_s": null, "quadrupole_splitting_mm_per_s": 1.99, "Vzz_1e21_V_per_m2": 18.6, "asymmetry": 0.24, "Vzz_axis": "at 86° to its shortest bond (to Ag)"}}}, "ground_state": {"method": "r²SCAN", "program": "dft", "energy_above_hull_meV_per_atom": 0, "magnetic_order": "none"}, "notes_on_the_results": {"notes": ["The parameters are for atoms at rest. Velocities are for the γ ray of 77.3 keV. The splitting has the sign of eQVzz, for the ground level's tabulated quadrupole moment Q of +547 mb (Stone, IAEA, INDC(NDS)-0833, 2021). A site's number counts its element's sites in the structure's order.", "At Au1 the isomer shift comes out as +4.93 mm/s.", "At Au2 the isomer shift comes out as +4.97 mm/s.", "At Au3 the isomer shift comes out as +5.15 mm/s.", "By Löwdin's projections in the DFT code, Au1's d orbitals hold 9.74 electrons, and dxy + dx²−y² − (dxz + dyz)/2 − dz² is −0.01, with z along the axis of Vzz; Au2's d orbitals hold 9.74 electrons, and dxy + dx²−y² − (dxz + dyz)/2 − dz² is −0.01, with z along the axis of Vzz; Au3's d orbitals hold 9.74 electrons, and dxy + dx²−y² − (dxz + dyz)/2 − dz² is −0.01, with z along the axis of Vzz. These counts move charge from anions to cations, so they compare only between sites with like neighbours, and to about 0.03 electron. A positive imbalance makes Vzz more positive, but uneven p orbitals, which aren't counted, often outweigh it.", "The isomer shift is against a source in Pt, from the density at the nucleus by a straight line that is fitted to the measured shifts of 12 sites. It misses those by nearly a fifth of their range, so the shift isn't given as a value.", "The remaining notes are on the crystal's structure and ground state.", "Learned potentials relaxed some other structures of this formula and put them higher, and DFT didn't calculate them, so one may still be lower."]}, "run_times": {"this_property": ["r²SCAN single point with electric field gradients (6 atoms, 2,916 k-points): 48 s on 16 vCPUs (Intel Xeon).", "r²SCAN single point with electric field gradients on a coarser k-mesh as a check (6 atoms, 1,296 k-points): 2.9 min on 4 vCPUs (Intel Xeon).", "r²SCAN single point (6 atoms, 576 k-points): 49 s on 4 vCPUs (AMD EPYC).", "Together these used 28 vCPU-minutes."]}}